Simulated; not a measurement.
{"property": "capture of carriers at a defect's level", "host": "monoclinic HfO₂", "formula": "HfO2", "space_group": "P2_1/c", "defect": "an interstitial Mo", "symbol": "Mo_i", "level": "(-3/-4)", "series": ["Capture at the levels of Mo_i in monoclinic HfO₂", "Capture at the (-3/-4) level of Mo_i in monoclinic HfO₂, alone and with a neighbouring defect", "Capture at the (-3/-4) level of interstitials in monoclinic HfO₂", "Capture at the (-3/-4) level of interstitial Mo, in several hosts"], "method": "Every value is calculated by DFT, and not measured, in our plane-wave PAW DFT code. Each is under its method's name: the screened hybrid HSE06; DD-r²SCAN, which is r²SCAN with a share of 1/ε∞ = 0.22 of unscreened exact exchange; the middle-range hybrid HISS; or plain r²SCAN, whose gap is too narrow. The cell has 144 sites, on r²SCAN's lattice, with one mean-value k-point and smooth cutoffs centred on 510 eV (HSE06 and HISS) and 540 eV (DD-r²SCAN and r²SCAN). Each charge's start came from a search of many sites, shapes and spins in r²SCAN and HSE06. HSE06 relaxed those starts. To find two states that a downhill path joins, one charge's structure is then given the other charge and relaxed. Each method relaxed both states at those spins, and followed each along the line through the minima, with closed shells kept unpolarised. Lower electronic states were searched for at both minima's structures, and not at the other points. The points take a looser SCF tolerance than the default, which moved a test's energy by under 0.2 meV. Where the carrier leaves its orbital on the defect, the difference of the two curves is extended as a straight line. Levels have Kumagai and Oba's correction (Phys. Rev. B 89, 195205), and count from that method's own band edges. The ions beyond the cell are added, as a second vibration that a point charge displaces, to the relaxation energies, Huang–Rhys factors, light, barriers and cross-sections. Cross-sections follow Alkauskas, Yan and Van de Walle (Phys. Rev. B 90, 075202), on each method's anharmonic curves. All take HSE06's electron–phonon coupling with the bands within 26 meV of the edge, uncorrected for the cell's charge, and a point charge's Sommerfeld factor at HSE06's harmonic mean mass. That analysis is by our own code. There is no spin–orbit coupling, dispersion term, vibrational entropy or narrowing of the gap by vibrations.", "lab_check": {"result": "This kind missed most of the marks that were set before it was compared with measurements. Only its levels passed. The figures are HSE06's, mostly for Si, Ge and GaN, and no gate oxide or silicon nitride was checked.", "levels": "Passed in HSE06 and DD-r²SCAN, and missed in the other two. 55 of 57 were found, and missed by 0.13 eV on average (10% of the gap), and by up to 0.67. DD-r²SCAN's missed by 0.13, HISS's by 0.18 and r²SCAN's by 0.28. Differences within a host missed by 0.14 eV, which is 90% of their mean size, though those over 0.2 eV had the right sign in 93% of pairs. The only three in oxides (Ga₂O₃ and ZnO) were all about 0.4 eV too shallow (34 to 71% of their depth). HSE06's gaps of GaN and AlN are 8% too narrow, and the other hybrids' 5 to 16% too wide. Oxides' gaps may be further off.", "relaxation_energies": "Missed. 20 were too large by 0.17 eV on average (53% of the measured mean), as an offset and not a factor, and the other hybrids' were larger still. In GaN about 0.07 eV of that comes from how the measured ones are defined. Changes within a host were good to 28%, and those over 0.1 eV had the right sign in 96% of pairs. Ten phonon energies were 37% too low, largely as they leave out the ions beyond the cell.", "light": "Missed. All 16 energies were too low, by 0.45 eV on average (17%; DD-r²SCAN's missed by 12% and HISS's by 11%) and by up to 1.3 in ZnO, though changes over 0.2 eV within a host all had the right sign. Ten widths in GaN were within 11% on average, but their order was unreliable.", "cross_sections": "Missed badly. 30 of 44 got a value. The 16 that release under three times their relaxation energy were off by a median factor of 10, and by up to 10⁵. The other 14 were off by a median factor of about 6,000, and by up to 10¹⁰ or more, nearly all too low, as were all 7 at attractive centres.", "barriers": "Missed. The cross-sections' own had a value for only 11, which missed by 0.02 eV on average, or as much as their size. Of the 16 classical barriers on the curves, 8 were under 0.1 eV, and the rest were 0.12 to 2.3 eV. So a high barrier or a small cross-section here doesn't show that the real capture is slow."}, "known_error": "A random sample, of 69 levels of 25 defects, was repeated in HSE06 in a cell about twice as large, at one k-point. In gaps over 2 eV the levels moved by 0.3% of the gap on average, the relaxation energies by 1.5% of their mean and the barriers by 5% of theirs. In narrower gaps those were 1.3%, 7% and 27%, the last mostly in a few cases. Cross-sections typically moved under twofold, but at worst by over 10⁵ (in Ge). By the later, fuller set of those repeats, about one in nine distances between the minima, and one in seven Huang–Rhys factors, moved by 10% or more. Searching 26 crossings in all coordinates changed their barriers by about 20% of their mean, and lowered 5 by over 0.1 eV. In a small cell, VASP's HSE06 repeated 172 sums of the two relaxation energies to 0.3% of their mean in the wider gaps, and to 0.5% in the narrower. In one more it ended in another electronic state, and was 55% higher. A barrier that rests on an extended curve is rough. Searching 47 defects again, with three times the random moves, found a state that was over 0.1 eV lower at 5 of their 154 stable charges (3%), all in oxides.", "definitions": "Q is the mass-weighted distance along the straight line from the higher charge's minimum (x = 0) to the lower's (x = 1). A charge's relaxation energy is its energy at the other's structure above its own minimum. Its phonon energy is from the cell's curvature along Q about that minimum, and its Huang–Rhys factor counts the phonons in its relaxation. A barrier on the curves is the least classical energy at which the two states meet, with the carrier at its band's edge. Tunnelling or a crossing off the line can make a real activation energy far lower, and a repulsive centre's field adds to it. Marcus's is (released − λ)²/4λ, for the mean relaxation energy λ, where the two are within twofold. A capture is inverted if it releases more than the final charge's relaxation energy. Light's energies are vertical ones, between the level and that band's edge. They're given where they lie in the gap and both charges keep the carrier on the defect, and don't show that it glows. A width is at half height, for a Gaussian. It takes one vibration along the line for all those in the cell, and so is narrower than they would give wherever soft and stiff ones both take part. A cross-section is for direct capture by many phonons alone, into one final structure, and is the coefficient over √(3kT/m), with the density-of-states mass. It leaves out capture through excited or hydrogen-like states, other vibrations, Auger capture and light, so a real one can be far larger. The carrier is taken to be in its band, though many oxides trap holes by themselves. A host's atom between the sites, with an empty site beside it, has sometimes just swung aside by about 1 Å, with its bonds whole. A small v is a vacancy.", "notes_with_values_in_HSE06_unless_they_name_another_method": ["In this host HSE06 traps a hole with no defect, about 0.11 eV from its band's edge. So a defect binds one only by as much as its level is deeper than that.", "Some of these results are doubtful; see the notes after them."], "band_gap_eV": {"HSE06": 5.72, "DD-r²SCAN": 6.58, "HISS": 6.58, "r²SCAN": 4.59}, "level_above_valence_band_eV": {"HSE06": 5.59, "DD-r²SCAN": 6.16, "HISS": 6.38, "r²SCAN": 4.82}, "distance_between_the_minima_u½Å": {"HSE06": 5.75, "DD-r²SCAN": 6.26, "HISS": 6.11, "r²SCAN": 5.65}, "longest_move_of_an_atom_Å": {"HSE06": 0.38, "DD-r²SCAN": 0.4, "HISS": 0.39, "r²SCAN": 0.4}, "part_of_each_relaxation_energy_from_ions_beyond_the_cell_eV": 0.28, "states": [{"charge": -3, "net_spin_μB": 1, "structure_in_HSE06": "One Mo lies between the sites, with 4 O at 2.10 to 2.23 Å and 6 Hf at 2.55 to 2.76 Å.", "relaxation_energy_eV": {"HSE06": 0.96, "DD-r²SCAN": 1.02, "HISS": 1.04, "r²SCAN": 0.92}, "phonon_energy_meV": {"HSE06": 17, "DD-r²SCAN": 18, "HISS": 18, "r²SCAN": 17}, "Huang_Rhys_factor": {"HSE06": 43.0, "DD-r²SCAN": 45.0, "HISS": 46.0, "r²SCAN": 40.0}}, {"charge": -4, "net_spin_μB": 0, "structure_in_HSE06": "One Mo lies between the sites, with 4 O at 2.12 to 2.23 Å and 6 Hf at 2.56 to 2.81 Å.", "relaxation_is_a_rough_one_from_an_extended_curve_in": "r²SCAN", "relaxation_energy_eV": {"HSE06": 1.01, "DD-r²SCAN": 1.06, "HISS": 1.11, "r²SCAN": 0.88}, "phonon_energy_meV": {"HSE06": 17, "DD-r²SCAN": 17, "HISS": 18, "r²SCAN": 17}, "Huang_Rhys_factor": {"HSE06": 46.0, "DD-r²SCAN": 49.0, "HISS": 51.0, "r²SCAN": 39.0}}], "electron_capture": {"reaction": "Mo_i(-3) + e⁻ → Mo_i(-4)", "centre": "repulsive", "energy_released_eV": {"HSE06": 0.13, "DD-r²SCAN": 0.42, "HISS": 0.2, "r²SCAN": -0.24}, "Marcus's_barrier_eV": {"HSE06": 0.18, "DD-r²SCAN": 0.09, "HISS": 0.18, "r²SCAN": 0.36}, "absorbed_light_that_frees_the_carrier_eV": {"HSE06": 1.1, "DD-r²SCAN": 1.44, "HISS": 1.24, "r²SCAN": 0.69}, "doubts_on_the_cross_section": "A point charge overstates the repulsion of so heavy or weakly screened a carrier.", "direct_multiphonon_cross_section_at_300_K_cm²": {"HSE06": 3.4e-24, "DD-r²SCAN": 1.7e-22, "HISS": 3.2e-24, "r²SCAN": "under 1e-24"}, "its_range_among_the_hybrids_in_decades": 1.7, "in_HSE06": {"coupling_eV_per_u½Å": 0.0085, "coupling_taken_at": "Mo_i(-4)", "Sommerfeld_factor_at_300_K": 4.6e-06, "coefficient_at_300_K_cm³_per_s": 3.2e-17, "cross_section_cm²": {"150 K": "under 1e-24", "450 K": 2e-22}, "its_activation_energy_near_300_K_eV": 0.3}}, "hole_capture": {"reaction": "Mo_i(-4) + h⁺ → Mo_i(-3)", "centre": "attractive", "energy_released_eV": {"HSE06": 5.59, "DD-r²SCAN": 6.16, "HISS": 6.38, "r²SCAN": 4.82}, "barrier_rests_on_an_extended_curve_in": "HSE06, DD-r²SCAN, HISS and r²SCAN", "barrier_on_the_curves_eV": {"HSE06": "over 2.5", "DD-r²SCAN": "over 2.5", "HISS": "over 2.5", "r²SCAN": "over 2.5"}, "Marcus's_barrier_eV": {"HSE06": "over 2.5", "DD-r²SCAN": "over 2.5", "HISS": "over 2.5", "r²SCAN": "over 2.5"}, "emitted_light_eV": {"HSE06": 4.62, "DD-r²SCAN": 5.14, "HISS": 5.34, "r²SCAN": 3.9}, "its_width_at_0_K_eV": {"HSE06": 0.4, "DD-r²SCAN": 0.4, "HISS": 0.4, "r²SCAN": 0.4}, "doubts_on_the_cross_section": "In HSE06 the capture releases over three times its relaxation energy, where one vibration gives far too little, and other routes usually take over. An attractive centre often captures much faster through its hydrogen-like states.", "direct_multiphonon_cross_section_at_300_K_cm²": {"HSE06": "under 1e-24", "DD-r²SCAN": "under 1e-24", "HISS": "under 1e-24", "r²SCAN": "under 1e-24"}, "in_HSE06": {"coupling_eV_per_u½Å": 0.0039, "coupling_taken_at": "Mo_i(-4)", "Sommerfeld_factor_at_300_K": 60.0}}, "agreement_between_methods": {"the_level_lies": {"in the gap's upper half": "HSE06, DD-r²SCAN and HISS", "outside the gap": "r²SCAN"}, "the_lower_barrier_on_the_curves_is": {"the electron's": "HSE06, DD-r²SCAN, HISS and r²SCAN"}, "the_electron's_capture_is": {"not inverted": "HSE06, DD-r²SCAN, HISS and r²SCAN"}, "the_hole's_capture_is": {"inverted": "HSE06, DD-r²SCAN, HISS and r²SCAN"}, "range_of_λ_among_the_hybrids_as_percent_of_its_mean": 8}, "atoms_in_HSE06": {"orbital_that_takes_the_carrier": "By Löwdin's projections at x = 0.5 and one k-point, which can make like atoms differ, it has 30% on Mo1 (mostly d), 19% on Hf1 (mostly d), 12% on Hf7 (mostly d) and 9% on Hf4 (mostly d), and 3% on the half of the atoms that is furthest from the defect.", "bonds_and_near_distances_that_change_most_Å_from_-3_to_-4": ["Hf7–O10 2.163 → 2.519", "Hf4–O6 2.337 → 2.516", "Hf7–O8 2.284 → 2.435", "Hf7–O9 2.298 → 2.417", "Hf3–Mo1 2.682 → 2.793", "Hf4–O7 2.229 → 2.338"], "columns": "atom | place at x = 0, in Å from the defect's middle | move to x = 1, in Å | moments at x = 0 and 1, in μB | Bader charges likewise", "nearest_atoms": ["Mo1 | 0.00 0.00 0.00 | -0.02 0.11 -0.03 | 0.45 0.00 | -0.05 -0.29", "O1 | -0.92 -1.59 1.01 | 0.02 0.07 0.00 | 0.02 0.00 | -1.32 -1.34", "O2 | 1.59 0.94 -1.09 | 0.04 -0.01 0.02 | 0.00 0.00 | -1.40 -1.40", "O3 | -1.44 1.67 0.06 | -0.06 0.04 0.22 | 0.01 0.00 | -1.37 -1.35", "O4 | 1.21 1.04 1.56 | 0.01 -0.03 0.03 | 0.02 0.00 | -1.40 -1.41", "Hf1 | -2.46 -0.21 0.60 | -0.03 0.00 -0.01 | 0.19 0.00 | 2.33 2.31", "Hf2 | 0.52 2.57 0.17 | 0.02 0.02 0.03 | 0.00 0.00 | 2.55 2.46", "Hf3 | 0.06 -0.62 2.61 | -0.01 0.00 0.06 | -0.02 0.00 | 2.52 2.60", "Hf4 | 0.97 -0.66 -2.46 | -0.14 0.08 0.00 | 0.08 0.00 | 2.50 2.40", "Hf5 | 0.59 -2.68 0.02 | -0.01 0.05 -0.02 | 0.01 0.00 | 2.42 2.44", "Hf6 | 2.69 -0.26 0.56 | 0.00 0.01 -0.01 | 0.00 0.00 | 2.53 2.52", "O5 | -0.70 0.54 -2.84 | 0.14 0.22 -0.29 | 0.05 0.00 | -1.39 -1.37", "O6 | 2.38 -1.75 -0.95 | 0.01 -0.03 0.06 | 0.00 0.00 | -1.41 -1.41", "Hf7 | -1.91 1.95 -1.97 | 0.15 -0.21 0.17 | 0.04 0.00 | 2.72 2.41", "O7 | 2.58 -1.77 -3.53 | -0.03 0.02 0.01 | 0.00 0.00 | -1.41 -1.42", "O8 | -3.05 3.58 -0.85 | 0.01 -0.01 0.00 | 0.00 0.00 | -1.41 -1.40", "O9 | -3.07 0.91 -3.67 | 0.01 -0.04 0.01 | 0.00 0.00 | -1.42 -1.42", "O10 | -2.57 3.41 -3.43 | -0.02 0.02 -0.05 | 0.00 0.00 | -1.41 -1.41"]}, "curves_in_HSE06": {"columns": "x | Q in u½Å | the cell's energy in eV above its own minimum, of Mo_i(-3) | of Mo_i(-4). Brackets mark a point that the curve leaves out, as one charge's electrons are changing their state there or before it, and a dash one that wasn't obtained.", "points": ["-1.09 | -6.28 | 2.640 | –", "-0.85 | -4.91 | 1.436 | (2.522)", "-0.61 | -3.50 | 0.636 | (1.746)", "-0.40 | -2.29 | 0.240 | (1.295)", "0.00 | 0.00 | 0.000 | 0.726", "0.25 | 1.44 | 0.060 | 0.460", "0.50 | 2.87 | 0.207 | 0.233", "0.75 | 4.31 | 0.416 | 0.066", "1.00 | 5.75 | 0.680 | 0.000", "1.38 | 7.92 | 1.269 | 0.188", "1.66 | 9.55 | (1.905) | 0.624", "1.96 | 11.29 | – | 1.417", "2.27 | 13.06 | – | 2.618"]}, "host_crystal": {"primitive_cell_Å": ["5.1136 0.0000 -0.0068", "0.0000 5.1816 0.0000", "-0.8647 0.0000 5.2237"], "supercell_matrix": [[-1, 2, -1], [1, 2, 1], [2, -1, -1]], "nearest_image_Å": 12.4, "means_over_directions_in_r²SCAN": {"optical_permittivity": 4.55, "static_permittivity": 17.6, "mean_longitudinal_optical_phonon_meV": 83}, "masses_of_one_band_and_valley_in_HSE06": {"electron": {"density_of_states": 1.6, "harmonic_mean": 1.3}, "hole": {"density_of_states": 3.1, "harmonic_mean": 2.7}}}, "notes_on_the_results": {"notes_with_values_in_HSE06_unless_they_name_another_method": ["Mo_i(-3) is never the lowest charge (a negative U), by at least 0.08 eV: -2 and -4 are equal at 5.66 eV from the valence band's edge.", "In r²SCAN the level lies outside the gap, so one of the two charges would give up its carrier to a band."]}, "run_times": ["HSE06 relaxation and search for lower electronic states in our DFT code, 3 runs (145 atoms): 36 to 55 s each on one H200.", "HSE06 in our DFT code: both charges' relaxations, the points of both curves, and the searches for lower electronic states (145 atoms): 321 s on one H200.", "HSE06 relaxation of the perfect supercell, and band edges in the primitive cell, in our DFT code (144 atoms): 19 s on one H200.", "HSE06 electron–phonon couplings with the band edges in our DFT code (145 atoms): 66 s on one H200.", "DD-r²SCAN in our DFT code: both charges' relaxations, the points of both curves, and the searches for lower electronic states (145 atoms): 354 s on one H200.", "DD-r²SCAN relaxation of the perfect supercell, and band edges in the primitive cell, in our DFT code (144 atoms): 17 s on one H200.", "HISS in our DFT code: both charges' relaxations, the points of both curves, and the searches for lower electronic states (145 atoms): 348 s on one H200.", "HISS relaxation of the perfect supercell, and band edges in the primitive cell, in our DFT code (144 atoms): 49 s on one H200.", "r²SCAN in our DFT code: both charges' relaxations, the points of both curves, and the searches for lower electronic states (145 atoms): 1,241 s on 32 vCPUs (AMD EPYC).", "r²SCAN relaxation of the perfect supercell, and band edges in the primitive cell, in our DFT code (144 atoms): 20 s on 32 vCPUs (AMD EPYC)."]}